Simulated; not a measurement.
{"subject": "a clean grain boundary", "material": "Mo (bcc)", "boundary": "Σ33 (225)[1-10] symmetric tilt boundary", "method": "Plane-wave PAW DFT in our DFT code, at 0 K, without vibrations or spin–orbit coupling. The cell is a periodic bicrystal of 94 atoms, with two equivalent boundaries about 13 Å apart. r²SCAN relaxed its atoms (to 0.01 eV/Å, from a shaken start in place of the program's test for saddles) and its third vector, with the other two held at r²SCAN's bulk lattice. The boundary's energy is the bicrystal's excess over the perfect crystal, on the same k-points in the plane. The work of separation is the energy to part one boundary into two faces in the same repeat, so it has no plastic work and no larger reconstruction. The faces are as the cut leaves them, and may keep part of the boundary. r²SCAN relaxed the faces on a coarser mesh, and their energy is on the bicrystal's. The values in PBEsol and RPBE are single points on r²SCAN's structures, scaled evenly to each method's own bulk volume. The bicrystal's mesh has 64 k-points, a Gaussian smearing of 0.15 eV is extrapolated to none, and the smooth cutoff's middle is 450 eV in r²SCAN, 450 eV in PBEsol and 450 eV in RPBE. The search for lower electronic states was on for these energies.", "search": "Potentials only proposed the structures. 922 trials, many with annealing, varied the grains' slide and the boundary's number of atoms, in repeats of up to 2 coincidence cells. Most ran on the learned potential NEP89, and the learned potential PET-MAD ranked the best. The first two searches, which were independent, ended on the same energy. r²SCAN relaxed 2 candidates, and this is the lowest that ended soundly, or the simplest within 0.003 J/m² plus 0.7% of it. The cut is the weakest that the potential found among 66 flat and wavy ones, with the two weakest compared in r²SCAN.", "lab_check": "This sort missed its lab check, of clean boundaries in metals. The median of three of our higher-energy boundaries stood for a polycrystal. The energies were measured hot, and ours are at 0 K. Works of separation are unchecked.", "our_tests": "These are of samples from all our crystals. Of 62 boundaries searched again, about three times as long and from other seeds, 4 fell by 3 to 5% in energy and no other by over 1%. In 30, grains 1.7 times as thick changed the energy by 1.3% on average (at most 6.5%), and the excess volume by 0.03 Å (10% of its mean). Relaxing 13 again, with no symmetry and the program's own tolerances and test for saddles, left 12 within 0.5%, while one grain of the other transformed. On six, VASP's r²SCAN was within 3% of our DFT code's in the work of separation, and in the energy within 4%, or 0.003 J/m² for a twin of 0.02.", "geometry": {"relation": "The upper grain is the lower one turned by 180° about the boundary's normal.", "disorientation_deg": 59.0, "lower_grain's_directions": {"x": "[1-10]", "y": "[55-4]"}, "r²SCAN_lattice_constants_A": [3.151, 3.151, 3.151], "in_series": ["symmetric tilt about [1-10], at 59.0° (the tilt angle, which is 0° on (001))"]}, "boundary_energy_J_m2": {"r²SCAN": 1.783, "PBEsol": 1.716, "RPBE": 1.58}, "work_of_separation_J_m2": {"r²SCAN": 4.74, "PBEsol": 5.06, "RPBE": 4.1}, "agreement": "The methods agree on the sign of the boundary's energy, and span 11% of r²SCAN's value. The methods agree on the sign of the work of separation, and span 20% of r²SCAN's value.", "r²SCAN_form": {"about": "A bond joins atoms within 3.8 Å. An atom is disturbed if its nearest shells, of twelve or more atoms, lie, as a root mean square, over a tenth of the shortest bond from their places in either grain. A hole's radius is the distance from its middle to the nearest nucleus. Counts are for one boundary.", "excess_volume_A3_per_A2": 0.24, "repeat_in_coincidence_cells": 1, "repeat's_area_A2": 57.0, "the_boundary's_plane_is": "no mirror or glide plane", "disturbed_atoms_per_nm2": 26.3, "net_bonds_missing_per_nm2": 8.8, "bonds_cut_in_separation_per_nm2": 59.6, "shortest_distances_A": {"bicrystal": {"Mo–Mo": 2.46}, "bulk": {"Mo–Mo": 2.73}}, "roomiest_hole's_radius_A": {"bicrystal": 2.15, "bulk": 1.76}}, "r²SCAN_sites": {"about": "The 12 most disturbed of the boundary's unlike sites, and then the bulk's.", "columns": ["element", "height_over_the_boundary_A", "in_each_repeat", "bonds", "shortest_bond_A", "mean_bond_A", "voronoi_volume_A3", "bader_charge_e"], "rows": [["Mo", 0.05, 1, 11, 2.46, 2.77, 15.1, -0.19], ["Mo", 0.12, 1, 15, 2.63, 3.11, 19.7, 0.23], ["Mo", 0.07, 1, 14, 2.63, 3.01, 17.2, -0.03], ["Mo", 0.05, 1, 14, 2.7, 2.91, 15.8, 0.0], ["Mo", 0.06, 1, 14, 2.73, 2.95, 16.5, 0.01], ["Mo", -1.22, 1, 14, 2.52, 2.93, 15.4, -0.02], ["Mo", 1.33, 1, 14, 2.53, 2.93, 15.4, -0.03], ["Mo", -2.15, 1, 13, 2.46, 2.91, 16.2, -0.04], ["Mo", -1.43, 1, 13, 2.69, 2.97, 17.3, -0.03], ["Mo", 2.26, 1, 13, 2.46, 2.9, 16.0, -0.05], ["Mo", 1.56, 1, 13, 2.69, 2.96, 17.1, -0.02], ["Mo", -1.33, 1, 13, 2.71, 2.92, 16.4, -0.04], ["Mo", "bulk", null, 14, 2.73, 2.91, 15.6, 0.0]]}, "r²SCAN_other_forms": [{"repeat_in_coincidence_cells": 2, "boundary_energy_J_m2": 1.906, "excess_volume_A3_per_A2": 0.24}], "r²SCAN_structure": {"about": "The relaxed bicrystal, in Cartesian Å. One boundary lies at z = 13.12, and the other at about 0.", "cell": [[4.456, 0.0, 0.0], [-2.228, 12.799, 0.0], [0.0, 0.0, 26.249]], "atoms": ["Mo 1.11 11.80 0.05", "Mo 1.11 9.03 0.05", "Mo 1.11 6.30 0.06", "Mo 1.11 3.50 0.07", "Mo 1.11 0.87 0.12", "Mo -1.11 10.90 1.33", "Mo -1.11 8.16 1.39", "Mo 3.34 5.44 1.45", "Mo 3.34 2.70 1.56", "Mo 3.34 0.10 2.26", "Mo 1.11 10.07 2.55", "Mo 1.11 7.35 2.67", "Mo 1.11 4.63 2.76", "Mo 1.11 1.98 2.96", "Mo -1.11 12.05 3.57", "Mo -1.11 9.26 3.87", "Mo -1.11 6.56 3.99", "Mo 3.34 3.87 4.16", "Mo 3.34 1.21 4.53", "Mo 1.11 11.24 4.93", "Mo 1.11 8.50 5.19", "Mo 1.11 5.81 5.34", "Mo 1.11 3.13 5.55", "Mo 1.11 0.42 5.91", "Mo -1.11 10.45 6.28", "Mo -1.11 7.75 6.54", "Mo 3.34 5.07 6.70", "Mo 3.34 2.36 6.96", "Mo 1.11 12.39 7.32", "Mo 1.11 9.68 7.69", "Mo 1.11 7.01 7.90", "Mo 1.11 4.32 8.05", "Mo 1.11 1.57 8.30", "Mo -1.11 11.60 8.71", "Mo -1.11 8.95 9.08", "Mo 3.34 6.26 9.25", "Mo 3.34 3.55 9.37", "Mo 3.34 0.76 9.65", "Mo 1.11 10.84 10.29", "Mo 1.11 8.18 10.49", "Mo 1.11 5.46 10.57", "Mo 1.11 2.73 10.68", "Mo -1.11 12.71 10.97", "Mo -1.11 10.12 11.70", "Mo -1.11 7.38 11.79", "Mo 3.34 4.64 11.85", "Mo 3.34 1.90 11.90", "Mo 1.11 1.00 13.18", "Mo 1.11 3.77 13.18", "Mo 1.11 6.50 13.18", "Mo 1.11 9.30 13.19", "Mo 1.11 11.93 13.24", "Mo 3.34 1.90 14.45", "Mo 3.34 4.64 14.52", "Mo -1.11 7.36 14.57", "Mo -1.11 10.10 14.68", "Mo -1.11 12.70 15.38", "Mo 1.11 2.72 15.68", "Mo 1.11 5.44 15.79", "Mo 1.11 8.16 15.88", "Mo 1.11 10.82 16.09", "Mo 3.34 0.74 16.70", "Mo 3.34 3.53 16.99", "Mo 3.34 6.24 17.12", "Mo -1.11 8.93 17.29", "Mo -1.11 11.59 17.65", "Mo 1.11 1.56 18.05", "Mo 1.11 4.30 18.31", "Mo 1.11 6.99 18.47", "Mo 1.11 9.67 18.67", "Mo 1.11 12.37 19.04", "Mo 3.34 2.34 19.40", "Mo 3.34 5.05 19.66", "Mo -1.11 7.73 19.83", "Mo -1.11 10.44 20.08", "Mo 1.11 0.41 20.44", "Mo 1.11 3.12 20.82", "Mo 1.11 5.79 21.02", "Mo 1.11 8.48 21.18", "Mo 1.11 11.22 21.43", "Mo 3.34 1.19 21.83", "Mo 3.34 3.85 22.21", "Mo -1.11 6.54 22.37", "Mo -1.11 9.25 22.49", "Mo -1.11 12.04 22.78", "Mo 1.11 1.96 23.41", "Mo 1.11 4.62 23.61", "Mo 1.11 7.34 23.70", "Mo 1.11 10.07 23.81", "Mo 3.34 0.09 24.10", "Mo 3.34 2.68 24.82", "Mo 3.34 5.42 24.92", "Mo -1.11 8.16 24.97", "Mo -1.11 10.90 25.03"]}, "run_times": ["search for the boundary's low forms, on the learned potential NEP89 (in LAMMPS) and the learned potential PET-MAD, 2 runs: 391 to 512 s each on 16 vCPUs (AMD EPYC, Intel Xeon).", "r²SCAN relaxation of the bulk, in our DFT code (1 atoms): 12 s on 16 vCPUs (AMD EPYC).", "r²SCAN relaxation of one form of the boundary, with single points of it and of the perfect crystal, in our DFT code (94 atoms): 538 s on 16 vCPUs (Intel Xeon).", "r²SCAN relaxation of one form of the boundary, with single points of it and of the perfect crystal, in our DFT code (190 atoms): 996 s on 32 vCPUs (AMD EPYC).", "r²SCAN single points of the bicrystal and the perfect crystal, in our DFT code (94 atoms): 1,189 s on 16 vCPUs (AMD EPYC).", "search for the weakest cut, on the learned potential PET-MAD (94 atoms): 65 s on 16 vCPUs (AMD EPYC).", "r²SCAN relaxation and single point of the cleaved cell, in our DFT code, 2 runs (94 atoms): 2,526 to 2,549 s each on 32 vCPUs (AMD EPYC, Intel Xeon).", "PBEsol relaxation of the bulk, in our DFT code (1 atoms): 13 s on 16 vCPUs (AMD EPYC).", "PBEsol single points of the bicrystal and the perfect crystal, in our DFT code (94 atoms): 715 s on 16 vCPUs (AMD EPYC).", "PBEsol single point of the cleaved cell, in our DFT code (94 atoms): 503 s on 32 vCPUs (AMD EPYC).", "RPBE relaxation of the bulk, in our DFT code (1 atoms): 13 s on 16 vCPUs (AMD EPYC).", "RPBE single points of the bicrystal and the perfect crystal, in our DFT code (94 atoms): 765 s on 16 vCPUs (AMD EPYC).", "RPBE single point of the cleaved cell, in our DFT code (94 atoms): 578 s on 32 vCPUs (Intel Xeon).", "r²SCAN single points of the bicrystal and the perfect crystal, in our DFT code (190 atoms): 3,121 s on 32 vCPUs (AMD EPYC)."]}